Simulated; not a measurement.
{"formula": "Ni2Pt", "space_group": "Cmcm", "property": "Bader charges", "method": {"name": "r²SCAN, with Bader's analysis of the density", "program": "our DFT code", "known_error": "In our tests on over 100 crystals, our DFT code's and VASP's mean charges of an element differed by 0.01 e in the median, and by about 0.3 e at most, in perchlorates, where our DFT code's match a calculation with all the electrons."}, "notes": ["A Bader charge is not an oxidation state: in a salt it's usually smaller, and in an alloy it also counts how the atoms share the space.", "Our own script averages the atoms' charges, and gives any maximum of the density on a bond between two like atoms of a non-metal or metalloid to those atoms.", "Electrons between the atoms, as in an electride, count as an atom's unless the density has a maximum there.", "The values leave out spin–orbit coupling.", "The remaining notes are on the crystal's structure and ground state.", "r²SCAN can give a metal moments that are too large, or that the real one lacks, and can choose the wrong order."], "structure": {"cell": {"a": 3.616, "b": 11.018, "c": 3.703}, "sites": [["Ni", "4c", 0, 0.0881, 0.25], ["Ni", "4c", 0, 0.749, 0.25], ["Pt", "4c", 0, 0.4113, 0.25]], "relaxed_in": "r²SCAN", "starting_structure": "a calculated one from the Alexandria database"}, "values": {"mean_charges_e": {"Ni": 0.28, "Pt": -0.55}, "mean_basin_volumes_Å3": {"Ni": 10.2, "Pt": 16.5}}, "ground_state": {"method": "r²SCAN", "program": "our DFT code", "energy_above_hull_meV_per_atom": 7, "magnetic_order": "ferromagnetic"}, "run_times": {"this_property": ["Our DFT code, r²SCAN single point with Bader charges (6 atoms, 1,200 k-points, spin-polarised): 2.3 min on 4 vCPUs (AMD EPYC)."]}}